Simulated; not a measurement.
{"formula": "C30H32N6NiO4P2S4", "space_group": "P-1", "property": "orbital make-up of the electronic states", "method": {"name": "r²SCAN+rVV10, with Löwdin's projections of the states", "program": "our DFT code", "known_error": "In our tests on 61 crystals, our DFT code and VASP agreed within 0.05 eV on a centre and 1 point on a share nine times in ten, but another choice of orbitals often changes a share by 10 to 60% of itself, and typically moves a centre by 0.1 eV, or by 0.3 for an early metal's d and 0.7 for a metal's p."}, "notes": ["Our DFT code projects the states on free atoms' orbitals, made orthogonal by Löwdin's method, and our own script averages over energy, so counts and shares are approximate.", "A shell's centre is the mean energy of the middle 80% of its filled states, over all its element's atoms, and its marks are the means around their 10% and 90% points. Its count includes its share of the bonds, so a formally empty shell has one too.", "Energies are from the valence-band top, and states are counted down to −12 eV. A shell may have gaps between its marks, so its centre is a mean and needn't be a level. Weight in a distant band can pull a mark far out, and the centre too.", "The shares of the highest filled and the lowest empty state are means over any states that are degenerate with them. Those within 0.3 eV can differ, since a flatter band nearby can outweigh that state.", "The rest of the states lies in shells that aren't named, such as most elements' outer s, or in no orbital, as between the atoms. Most metals' empty p shells aren't projected on, so their neighbours' counts and shares take in part of that weight.", "The remaining notes are on the crystal's structure and ground state.", "Without a U, the gap in r²SCAN+rVV10 of a compound with moments on an open d shell can be several times too narrow.", "r²SCAN+rVV10 can choose the wrong magnetic order, or give one to a crystal that really has none."], "caution": "Some of these results are doubtful; see the notes after them.", "structure": {"cell": {"a": 6.817, "b": 10.503, "c": 12.785, "alpha": 67.28, "beta": 86.05, "gamma": 88.33}, "sites": [["N", "2i", 0.1093, 0.5778, 0.4051], ["N", "2i", 0.1652, 0.1665, 0.8782], ["N", "2i", 0.1987, 0.5058, 0.497], ["H", "2i", 0.0469, 0.5007, 0.8406], ["H", "2i", 0.0729, 0.7626, 0.2188], ["H", "2i", 0.1011, 0.9446, 0.4003], ["H", "2i", 0.0597, 0.2113, 0.4159], ["H", "2i", 0.0986, 0.3603, 0.0516], ["H", "2i", 0.148, 0.4447, 0.2529], ["H", "2i", 0.1965, 0.5507, 0.1076], ["H", "2i", 0.2881, 0.3018, 0.1484], ["H", "2i", 0.2986, 0.809, 0.619], ["H", "2i", 0.3218, 0.659, 0.5847], ["H", "2i", 0.3429, 0.6453, 0.7273], ["H", "2i", 0.3712, 0.7164, 0.191], ["H", "2i", 0.3861, 0.8578, 0.4299], ["H", "2i", 0.4212, 0.1112, 0.9621], ["H", "2i", 0.4565, 0.9831, 0.7491], ["H", "2i", 0.4789, 0.4319, 0.6289], ["Ni", "1a", 0, 0, 0], ["C", "2i", 0.0556, 0.0745, 0.5924], ["C", "2i", 0.0825, 0.2509, 0.7848], ["C", "2i", 0.0882, 0.429, 0.5905], ["C", "2i", 0.1065, 0.4657, 0.1669], ["C", "2i", 0.1369, 0.34, 0.1384], ["C", "2i", 0.1431, 0.1625, 0.4905], ["C", "2i", 0.1674, 0.0075, 0.6865], ["C", "2i", 0.1888, 0.3476, 0.6925], ["C", "2i", 0.346, 0.1863, 0.4809], ["C", "2i", 0.3584, 0.1801, 0.8849], ["C", "2i", 0.373, 0.7098, 0.6381], ["C", "2i", 0.3684, 0.0327, 0.6766], ["C", "2i", 0.3904, 0.3601, 0.6996], ["C", "2i", 0.4582, 0.1222, 0.5747], ["C", "2i", 0.4739, 0.2767, 0.7988], ["P", "2i", 0.0446, 0.8948, 0.8172], ["O", "2i", 0.0091, 0.2316, 0.2167], ["O", "2i", 0.4191, 0.2724, 0.3777], ["S", "2i", 0.2005, 0.0157, 0.1483], ["S", "2i", 0.2173, 0.8373, 0.9476]], "relaxed_in": "r²SCAN+rVV10", "starting_structure": "a measured one from the Crystallography Open Database"}, "values": {"filled_shells": {"N 2p": {"electrons_per_atom": 3.1, "centre_eV": -5.44, "lower_mark_eV": -9.8, "upper_mark_eV": -2.1}, "H 1s": {"electrons_per_atom": 0.7, "centre_eV": -6.4, "lower_mark_eV": -10.5, "upper_mark_eV": -3.7}, "Ni 3d": {"electrons_per_atom": 8.4, "centre_eV": -2.06, "lower_mark_eV": -4.1, "upper_mark_eV": -0.7}, "C 2p": {"electrons_per_atom": 2.7, "centre_eV": -5.9, "lower_mark_eV": -9.8, "upper_mark_eV": -2.4}, "P 3p": {"electrons_per_atom": 1.7, "centre_eV": -5.88, "lower_mark_eV": -9.9, "upper_mark_eV": -3.3}, "O 2p": {"electrons_per_atom": 4.4, "centre_eV": -5.43, "lower_mark_eV": -9.4, "upper_mark_eV": -2.2}, "S 3p": {"electrons_per_atom": 4.6, "centre_eV": -2.26, "lower_mark_eV": -5.4, "upper_mark_eV": -0.7}}, "shares_within_0.3_eV_of_the_valence_band_top_percent": {"S 3p": 73, "Ni 3d": 19, "O 2p": 2, "C 2p": 2, "P 3p": 1, "the rest": 2}, "shares_within_0.3_eV_of_the_conduction_band_bottom_percent": {"N 2p": 94, "C 2p": 3, "the rest": 3}, "shares_of_the_highest_filled_state_percent": {"S 3p": 75, "Ni 3d": 19, "O 2p": 2, "C 2p": 1, "the rest": 2}, "shares_of_the_lowest_empty_state_percent": {"N 2p": 93, "C 2p": 3, "the rest": 3}, "other_spins_edge_below_the_valence_band_top_eV": 0.6, "other_spins_edge_above_the_conduction_band_bottom_eV": 0.0, "top_and_bottom_have_opposite_spins": false}, "ground_state": {"method": "r²SCAN+rVV10", "program": "our DFT code", "energy_above_hull_meV_per_atom": 262, "magnetic_order": "ferromagnetic", "kind_of_order_is_decided_in_this_method": false}, "notes_on_the_results": {"notes": ["What a shell has below the lowest energy that is counted, as in the 2s bands of N, O and F, is left out, so its count can be short. That limit may run through a band here, so the marks and centres of H 1s may depend on it.", "The remaining notes are on the crystal's structure and ground state.", "The magnetic order is undecided, since the lowest states are too close to rank with confidence.", "The gap depends on the order: in r²SCAN+rVV10 and on the same k-points, another state, with opposed spins and no net moment, has a gap that is 0.05 eV wider."]}, "run_times": {"this_property": ["Our DFT code, r²SCAN+rVV10 single point with density of states (79 atoms, 45 k-points, 240-point k-mesh for the density of states, spin-polarised): 8.2 min on 16 vCPUs (AMD EPYC)."]}}